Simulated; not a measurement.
{"molecule": "RuF4", "what": "How ruthenium tetrafluoride ionises, takes up an electron and breaks into ions, in the gas", "formula": "F4Ru", "about": "Each species is calculated as one molecule in vacuum, in its lowest form found. Molecules are chosen to fill series, and some have never been made.", "series": ["The ions of MF4, in the gas", "The ions of RuF3X, in the gas", "The ions of RuX4, in the gas", "The ions of RuH₄₋ₙFₙ, in the gas", "The ions of RuMe₄₋ₙFₙ, in the gas", "The ions of RuFₙ, in the gas", "The ions of RuF₄₋ₙClₙ, in the gas", "The ions of RuF₄₋ₙ(OH)ₙ, in the gas", "Ions by the loss of F from MF4, in the gas", "Ions by the loss of F from RuF3X, in the gas", "Ions by the loss of X from RuF3X, in the gas", "Ions by the loss of X from RuX4, in the gas", "Ions by the loss of F from RuH₄₋ₙFₙ, in the gas", "Ions by the loss of F from RuFₙ, in the gas", "Ions by the loss of F from RuF₄₋ₙClₙ, in the gas"], "method": {"program": "PySCF 2.15.1, with density fitting. Our own code converges most of its orbitals, by direct minimisation, moves the atoms, and does some of its sums in a faster order.", "structures": "Relaxed in ωB97X-D3(BJ) and def2-TZVP (def2-SVP on C and H past 12 atoms), with core potentials beyond Kr, and with diffuse s and p functions for an anion. Differences of its forces gave the harmonic vibrations. Hirshfeld's charges and spins rest on spherical, spin-restricted Hartree–Fock atoms in their ground configurations, with fractional fillings.", "search": "A neutral's shapes, conformers and spins were searched with the learned potential OrbMol-v2, and then with DFT. Each ion was relaxed in its likely spins, first in def2-SVP, from the neutral's structure, from forms that the potential proposed and, with up to 8 atoms, from stretched and bent ones. It's the lowest form that any start reached, even if its bonds changed. Other isomers weren't searched for, and may lie lower.", "energies": "Differences of single points on those structures, with all electrons and scalar relativity (X2C), in x2c-TZVPPall with diffuse s, p and d functions (on H, x2c-TZVPall with a diffuse s). Each electronic state is the lowest found in ωB97X-D3(BJ), and the other methods start from it. Open shells are unrestricted, and so is a singlet where that was found to lower it. The main method is ωB97M-V, whose VV10 term is added after convergence, and B2GP-PLYP is a double hybrid. Each species has the spin that is lowest in ωB97M-V, unless all three other functionals put another lower. PBE0, and r²SCAN more so, tend to spread a hole or an extra electron too widely, which makes such ions too stable. An anion counts only if it holds its electron, in ωB97M-V and at its own structure, since the energy of one that doesn't depends on the basis.", "CCSD(T)": "On BHandHLYP's determinant of the same state, in x2c-QZVPPall with diffuse s to f functions (on H, x2c-TZVPPall with diffuse s and p). The empty orbitals are cut to the natural ones with fillings over about 10⁻⁴, and MP2 adds the rest. The valence is correlated, with the outer core of groups 1 to 12 and the filled d shell of groups 13 and 14. It isn't extrapolated to a complete basis.", "shared_terms": "Every method's value includes the same spin–orbit shift, from two-component X2C with Boettger's screening, in a split-valence basis, with 30% exact and 70% non-collinear Slater exchange, whose spin part is scaled where a transition metal's spin would otherwise change. In tests that scaling itself lowered a state by up to 0.14 eV (2% of an ionisation energy), and which states had it isn't recorded. The shift can also miss much of a degenerate level's lowering, which matters most in small radicals of heavy metals. Adiabatic values and thresholds are for 0 K, with the same unscaled zero-point energies. Vertical ones have none. An affinity is positive where the anion lies below the neutral.", "neutrals_whose_search_was_refined_in_PBE0-D3(BJ)_in_dft": ["RuF4", "RuF3"]}, "checks_against_measurements": ["On 24 measured vertical ionisation energies of transition metals' compounds (d⁰ and d¹⁰ halides and oxides, metallocenes and two carbonyls), ωB97M-V is off by a mean of 0.22 eV (2.3%), which passes the limit of 5% that was set beforehand, as do its trends. It had no case like this one, so this counts as unchecked.", "On 23 measured adiabatic ionisation energies of transition metals' compounds (small oxides, carbonyls, Cp compounds and three monofluorides), ωB97M-V is off by a mean of 0.22 eV (2.9%), which passes the limit of 5% that was set beforehand, as do its trends. It had no case like this one, so this counts as unchecked.", "On 36 measured adiabatic electron affinities of transition metals' compounds (mostly oxides and carbonyls, with only two halides), ωB97M-V is off by a mean of 0.20 eV (9.8%), which passes the limit of 12% that was set beforehand, as do its trends. It had no case like this one, so this counts as unchecked.", "On 14 measured vertical detachment energies (two thirds of them of metal halides' closed-shell anions), ωB97M-V is off by a mean of 0.13 eV (2.7%), but that is too few to judge. It gave no value for 1 more. Its mean signed error is -2.0%, and its largest is 0.22 eV. Its differences between related molecules are 17% off, and 5 of the 5 that are clearly not zero have the right sign. The other methods' mean errors are PBE0-D3(BJ) 11.1% on 14, r²SCAN-D4 15.0% on 14, B2GP-PLYP-D3(BJ) 5.4% on 14, CCSD(T) 1.2% on 14.", "On 16 measured thresholds of dissociative ionisation (of halomethanes, three hydrides and three carbonyls), ωB97M-V is off by a mean of 0.25 eV (2.1%), which passes the limit of 3% that was set beforehand, as do its trends. It had no case like this one, so this counts as unchecked.", "Vertical affinities and the other thresholds have no check of their own."], "check_of_the_search": "120 of these molecules, of up to 25 atoms, were drawn at random and calculated again from other starts, with twice the search. Of 63 main-group ones, 59 kept their ionisation energies and adiabatic affinity within 0.05 eV (about 0.5% of an ionisation energy), and in 1 a value changed by over 0.2 eV or only one search found the ion. Of 57 with a transition metal, 54 kept their ionisation energies and adiabatic affinity within 0.05 eV (about 0.5% of an ionisation energy), and in none a value changed by over 0.2 eV or only one search found the ion.", "check_in_a_second_code": "Psi4 1.11 repeated ωB97M-V's single points for 56 small molecules drawn at random, from its own first guess and with no search for the electronic state. Of 99 adiabatic ionisation energies and affinities, 88 agree within 0.02 eV (about 0.2% of an ionisation energy, or 1% of an affinity), and 9 differ by over 0.1 eV. In 8 of those Psi4's total energies are the higher, as they would be if it stopped in a higher state. The median difference is 0.3 meV. ", "doubts": ["Some of these results are doubtful; see the notes after them."], "ionisation": {"vertical_ionisation_energy": {"eV": {"ωB97M-V": 12.79, "PBE0-D3(BJ)": 12.56, "r²SCAN-D4": 11.94, "B2GP-PLYP-D3(BJ)": 12.2, "CCSD(T)": 12.56}, "agreement": "They agree on its sign, and span 0.85 eV (7% of ωB97M-V's).", "of_which_eV": {"spin–orbit": 0.0}}, "adiabatic_ionisation_energy": {"eV": {"ωB97M-V": 11.58, "PBE0-D3(BJ)": 11.61, "r²SCAN-D4": 11.4, "B2GP-PLYP-D3(BJ)": 11.53, "CCSD(T)": 11.76}, "agreement": "They agree on its sign, and span 0.36 eV (3% of ωB97M-V's).", "of_which_eV": {"zero-point": -0.01, "spin–orbit": -0.02}}, "the_ion's_relaxation_from_the_neutral's_structure_in_ωB97M-V_eV": -1.18, "the_orbital_that_is_emptied_in_ωB97M-V": {"percent_on": {"Ru 4d": 51, "F 2p": 46}, "rms_radius_Å": 1.4, "without_that_electron_it_is_a": "quartet"}}, "attachment": {"vertical_electron_affinity": {"eV": {"ωB97M-V": 4.15, "PBE0-D3(BJ)": 3.88, "r²SCAN-D4": 3.6, "B2GP-PLYP-D3(BJ)": 4.03, "CCSD(T)": 4.1}, "agreement": "They agree on its sign, and span 0.55 eV (13% of ωB97M-V's).", "of_which_eV": {"spin–orbit": -0.01}}, "adiabatic_electron_affinity": {"eV": {"ωB97M-V": 4.58, "PBE0-D3(BJ)": 4.25, "r²SCAN-D4": 4.03, "B2GP-PLYP-D3(BJ)": 4.43, "CCSD(T)": 4.5}, "agreement": "They agree on its sign, and span 0.55 eV (12% of ωB97M-V's).", "of_which_eV": {"zero-point": 0.03, "spin–orbit": 0.0}}, "anion's_vertical_detachment_energy": {"eV": {"ωB97M-V": 4.74, "PBE0-D3(BJ)": 4.41, "r²SCAN-D4": 4.1, "B2GP-PLYP-D3(BJ)": 4.57, "CCSD(T)": 4.64}, "agreement": "They agree on its sign, and span 0.64 eV (14% of ωB97M-V's).", "of_which_eV": {"spin–orbit": 0.0}}, "the_ion's_relaxation_from_the_neutral's_structure_in_ωB97M-V_eV": -0.39, "the_extra_electron's_orbital_in_the_relaxed_anion_in_ωB97M-V": {"percent_on": {"Ru 4d": 77, "Ru 5s": 14, "F 2p": 7}, "rms_radius_Å": 1.2, "without_that_electron_it_is_a": "quintet"}}, "breaking": {"a_threshold_is": "The least energy that an electron has to bring, for two parts at rest in their lowest forms. An ion can appear later than that, since no barrier or rate of breaking is calculated, and attachment happens only at the molecule's resonances, which aren't calculated either. A negative threshold means that the step gives out energy. To break a bond into neutrals or an ion pair, an electron usually has to excite the molecule first, which can take several eV more than the energy given. Only the breaks that are listed were calculated, and another, such as one within a ligand or the loss of H2 or HX, may need less.", "breaks": [{"parts": [{"species": "RuF3", "name": "ruthenium trifluoride", "spins": {"RuF3": "quartet", "RuF3⁺": "triplet", "RuF3⁻": "quintet"}, "in_ωB97M-V_eV": {"adiabatic ionisation energy": 10.71, "adiabatic electron affinity": 2.99}}, {"species": "F", "name": "fluorine atom", "spins": {"F": "doublet", "F⁺": "triplet", "F⁻": "singlet"}, "in_ωB97M-V_eV": {"adiabatic ionisation energy": 17.43, "adiabatic electron affinity": 3.34}}], "thresholds": [{"bond dissociation energy at 0 K": "RuF4 → RuF3 + F", "eV": {"ωB97M-V": 3.28, "PBE0-D3(BJ)": 3.46, "r²SCAN-D4": 3.97, "B2GP-PLYP-D3(BJ)": 3.44, "CCSD(T)": 3.5}, "agreement": "They agree on its sign, and span 0.69 eV (21% of ωB97M-V's).", "of_which_eV": {"zero-point": -0.08, "spin–orbit": -0.03}}, {"dissociative ionisation": "e⁻ + RuF4 → RuF3⁺ + F + 2 e⁻", "eV": {"ωB97M-V": 13.99, "PBE0-D3(BJ)": 14.06, "r²SCAN-D4": 14.31, "B2GP-PLYP-D3(BJ)": 14.03, "CCSD(T)": 14.19}, "agreement": "They agree on its sign, and span 0.32 eV (2% of ωB97M-V's).", "of_which_eV": {"zero-point": -0.07, "spin–orbit": -0.1}, "dissociation_energy_of_RuF4⁺_into_these_in_ωB97M-V_eV": 2.41}, {"dissociative ionisation": "e⁻ + RuF4 → RuF3 + F⁺ + 2 e⁻", "eV": {"ωB97M-V": 20.71, "PBE0-D3(BJ)": 20.89, "r²SCAN-D4": 21.49, "B2GP-PLYP-D3(BJ)": 20.81, "CCSD(T)": 20.83}, "agreement": "They agree on its sign, and span 0.78 eV (4% of ωB97M-V's).", "of_which_eV": {"zero-point": -0.08, "spin–orbit": -0.03}, "dissociation_energy_of_RuF4⁺_into_these_in_ωB97M-V_eV": 9.13}, {"dissociative attachment": "e⁻ + RuF4 → RuF3⁻ + F", "eV": {"ωB97M-V": 0.29, "PBE0-D3(BJ)": 0.67, "r²SCAN-D4": 1.3, "B2GP-PLYP-D3(BJ)": 0.43, "CCSD(T)": 0.39}, "agreement": "They agree on its sign, and span 1.01 eV (348% of ωB97M-V's).", "of_which_eV": {"zero-point": -0.14, "spin–orbit": 0.0}, "dissociation_energy_of_RuF4⁻_into_these_in_ωB97M-V_eV": 4.87}, {"dissociative attachment": "e⁻ + RuF4 → RuF3 + F⁻", "eV": {"ωB97M-V": -0.06, "PBE0-D3(BJ)": 0.24, "r²SCAN-D4": 0.68, "B2GP-PLYP-D3(BJ)": 0.09, "CCSD(T)": 0.16}, "agreement": "They disagree on its sign, and span 0.74 eV (1233% of ωB97M-V's).", "of_which_eV": {"zero-point": -0.08, "spin–orbit": -0.02}, "dissociation_energy_of_RuF4⁻_into_these_in_ωB97M-V_eV": 4.52}, {"ion pair": "e⁻ + RuF4 → RuF3⁺ + F⁻ + e⁻", "eV": {"ωB97M-V": 10.66, "PBE0-D3(BJ)": 10.84, "r²SCAN-D4": 11.02, "B2GP-PLYP-D3(BJ)": 10.68, "CCSD(T)": 10.85}, "agreement": "They agree on its sign, and span 0.36 eV (3% of ωB97M-V's).", "of_which_eV": {"zero-point": -0.07, "spin–orbit": -0.09}}]}], "notes": ["In ωB97M-V the lowest dissociative ionisation here is e⁻ + RuF4 → RuF3⁺ + F + 2 e⁻, at 13.99 eV. It's the lowest in the other methods too.", "In ωB97M-V the lowest dissociative attachment here is e⁻ + RuF4 → RuF3 + F⁻, at -0.06 eV. It's the lowest in the other methods too."]}, "structures": [{"species": "RuF4", "spin": "quintet", "⟨S²⟩_in_ωB97M-V": 6.01, "spins_relaxed": ["singlet", "triplet", "quintet"], "electronic_energies_of_other_low_spins_over_this_one_eV": {"singlet": {"ωB97M-V": 0.4, "PBE0-D3(BJ)": 0.75, "r²SCAN-D4": 0.98, "B2GP-PLYP-D3(BJ)": 0.68}, "triplet": {"ωB97M-V": 0.45, "PBE0-D3(BJ)": 0.62, "r²SCAN-D4": 0.69, "B2GP-PLYP-D3(BJ)": 0.61}}, "in_ωB97X-D3(BJ)": {"parts": [{"part": "Ru", "count": 1, "Hirshfeld_charge_e": 0.99, "Hirshfeld_spin": 3.1}, {"part": "F", "count": 4, "distances_Å": {"Ru–F": 1.836}, "Hirshfeld_charge_e": -0.25, "Hirshfeld_spin": 0.23}], "angles_degrees": {"F–Ru–F": [91, 162]}, "zero_point_energy_eV": 0.238, "harmonic_wavenumbers_cm⁻¹": "88 187 253 253 272 637 700 722 722", "atoms_Å": "Ru 0.000 0.000 0.000; F -1.170 1.054 -0.944; F -0.359 0.911 1.553; F 1.547 -0.688 0.709; F -0.014 -1.275 -1.320"}}, {"species": "RuF4⁺", "spin": "doublet", "⟨S²⟩_in_ωB97M-V": 0.75, "spins_relaxed": ["doublet", "quartet", "sextet"], "electronic_energies_of_other_low_spins_over_this_one_eV": {"quartet": {"ωB97M-V": 0.25, "PBE0-D3(BJ)": 0.09, "r²SCAN-D4": -0.04, "B2GP-PLYP-D3(BJ)": 0.13}}, "starts_relaxed": {"by the learned potential": 28, "by DFT": 16}, "in_ωB97X-D3(BJ)": {"parts": [{"part": "Ru", "count": 1, "Hirshfeld_charge_e": 1.24, "Hirshfeld_spin": 0.67}, {"part": "F", "count": 4, "distances_Å": {"Ru–F": 1.754}, "Hirshfeld_charge_e": -0.06, "Hirshfeld_spin": 0.08}], "angles_degrees": {"F–Ru–F": [105, 107, 117, 118]}, "zero_point_energy_eV": 0.232, "harmonic_wavenumbers_cm⁻¹": "53 54 118 126 187 766 798 813 824", "atoms_Å": "Ru 0.000 0.000 0.000; F -0.528 1.309 -1.042; F -0.765 0.328 1.545; F 1.719 -0.153 0.314; F -0.441 -1.497 -0.803"}}, {"species": "RuF4⁻", "spin": "quartet", "⟨S²⟩_in_ωB97M-V": 3.76, "spins_relaxed": ["doublet", "quartet", "sextet"], "starts_relaxed": {"by the learned potential": 60, "by DFT": 19}, "in_ωB97X-D3(BJ)": {"parts": [{"part": "Ru", "count": 1, "Hirshfeld_charge_e": 0.5, "Hirshfeld_spin": 2.49}, {"part": "F", "count": 4, "distances_Å": {"Ru–F": 1.894}, "Hirshfeld_charge_e": -0.38, "Hirshfeld_spin": 0.13}], "angles_degrees": {"F–Ru–F": [90, 180]}, "zero_point_energy_eV": 0.209, "harmonic_wavenumbers_cm⁻¹": "98 198 237 239 249 520 604 614 614", "atoms_Å": "Ru 0.000 0.000 0.000; F -1.461 0.901 -0.799; F -0.036 1.220 1.448; F 1.462 -0.899 0.799; F 0.035 -1.220 -1.448"}}], "notes_on_the_results": {"doubts": ["CCSD(T) is unsure, since its triples move it by 1.17 eV for the vertical ionisation energy.", "The methods disagree on the spin of RuF4⁺: the quartet is lower in r²SCAN-D4, by up to 0.04 eV. The relaxed RuF4⁺ is taken as the doublet in every method.", "The methods disagree on the spin of RuF3⁺: the quintet is lower in PBE0-D3(BJ) and r²SCAN-D4, by up to 0.10 eV. The relaxed RuF3⁺ is taken as the triplet in every method."]}, "run_times": ["ωB97X-D3(BJ) relaxations of a neutral species, with its vibrations, and its single points in four functionals and with spin–orbit coupling, and its ions at that structure, its Hartree–Fock orbitals and its dipole in small fields, in PySCF, 3 runs (1 to 5 atoms): 14 to 971 s each on 4 vCPUs (AMD EPYC).", "CCSD(T) in a quadruple-zeta basis, in PySCF, 12 runs (4 to 5 atoms): 284 to 2,837 s each on 16 vCPUs (AMD EPYC, Intel Xeon).", "search over the ions' shapes, conformers and spins, with the learned potential OrbMol-v2, 2 runs (4 to 5 atoms): 28 to 33 s each on 4 vCPUs (AMD EPYC, Intel Xeon).", "ωB97X-D3(BJ) relaxations of a cation, with its vibrations, and its single points in four functionals and with spin–orbit coupling, in PySCF, 3 runs (1 to 5 atoms): 10 to 884 s each on 4 vCPUs (AMD EPYC).", "ωB97X-D3(BJ) relaxations of an anion, with its vibrations, and its single points in four functionals and with spin–orbit coupling, in PySCF, 3 runs (1 to 5 atoms): 13 to 940 s each on 4 vCPUs (AMD EPYC).", "CCSD(T) in a quadruple-zeta basis, in PySCF, 3 runs (1 atoms): 7 to 8 s each on 4 vCPUs (AMD EPYC)."]}